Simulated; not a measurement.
{"material": "amorphous La₀.₇Be₀.₃O₁.₃₅ on 4H-SiC", "family": "amorphous insulators on GaN and silicon carbide", "design": {"channel": "4H-SiC", "host": "La", "guest": "Be", "share": 0.3, "nitrogen": 0}, "what": "one cell of amorphous La₀.₇Be₀.₃O₁.₃₅", "formula": "Be13La30O58", "method": "Quenched from the melt with the learned potential PET-MAD, which also gave the vibrations, and relaxed with its cell in r²SCAN (our DFT code). The gap with vibrations is from one snapshot, so its difference from the gap at rest is noisy. A gap is at Γ. It passes over one filled level for every 20 anions, and up to as many empty ones that are spread over fewer than ten atoms. The optical permittivity is from r²SCAN in VASP.", "check_against_measurements": {"summary": "Barriers for holes were compared with 18 photoemission values from three groups, mostly of simple oxides on GaN. A change of insulator within one group's values was 0.63 eV off, against 1.03 eV for predicting no change, but among the metal oxides alone it was hardly better than predicting no change. Barriers for electrons failed the same check (1.6 eV off, no better than no change), and oxynitrides, the interface's own dipole and the other properties are unchecked.", "properties": {"barrier for holes": {"bar": "missed, with an error in a change of 0.63 eV, where 0.5 was allowed and predicting no change gives 1.03", "least_change_taken_as_resolved": "0.65 eV"}}, "failed": {"barrier for electrons": "an error in a change of 1.63 eV, against a bar of 0.50 and 1.60 for predicting no change"}}, "known_limit": "Against 12 measured cases on GaN and SiC, ten of this method's conduction edges were within about 0.8 eV, as often high as low. MgO's was about 3 eV too low, and that of an oxide of Al and Ti 1.5 eV too high. So a change in the barrier for electrons between insulators was no better than predicting none.", "caveats": ["By our own rule, a cell is partly crystallised if its cations' strongest Bragg peak is over half a perfect crystal's. Glassy ones have 0.15 to 0.4 of it, and some lie between.", "The hybrid's gaps of these glasses can miss those of real films by about 2 eV either way. Silica's is 9.9 eV against a measured 8.9 (Afanas'ev and Stesmans, 2000), and MgO's barriers on GaN are 2.3 eV for holes and 0.1 for electrons, against a measured 1.2 and 2.8 (Supardan and colleagues, 2019)."], "quench_ps": 13.8, "partly_crystallised": false, "density_g_cm3": 5.62, "optical_permittivity_zz": 3.953, "gap_ev": {"r2scan": 3.82, "hse06": 4.863, "dielectric_dependent_pbe0": 5.633, "dielectric_dependent_pbe0_with_vibrations": 5.579}, "cations": {"Be": {"anions_around": 3.308, "median_bond_angstrom": 1.572}, "La": {"anions_around": 6.7, "median_bond_angstrom": 2.48}}, "largest_force_left_ev_angstrom": 0.025, "structure_from_learned_potential": {"lattice_angstrom": [[11.542, 0.0, 0.0], [0.0, 11.542, 0.0], [0.0, 0.0, 11.542]], "sites_fractional": [["O", 0.3881, 0.1321, 0.0442], ["O", 0.57, 0.8356, 0.236], ["O", 0.9827, 0.9128, 0.0946], ["O", 0.1092, 0.6434, 0.2002], ["La", 0.5741, 0.7613, 0.9114], ["O", 0.3262, 0.4704, 0.7536], ["O", 0.611, 0.4301, 0.3322], ["O", 0.0891, 0.2905, 0.8158], ["O", 0.9106, 0.8006, 0.6982], ["Be", 0.4057, 0.1085, 0.903], ["Be", 0.6694, 0.0563, 0.5272], ["O", 0.5126, 0.7614, 0.7177], ["O", 0.7546, 0.0766, 0.9743], ["Be", 0.2993, 0.9127, 0.9483], ["O", 0.4728, 0.3837, 0.0825], ["O", 0.6814, 0.9319, 0.8044], ["Be", 0.9953, 0.8041, 0.4547], ["O", 0.0892, 0.4284, 0.5941], ["La", 0.1987, 0.1206, 0.1852], ["O", 0.3397, 0.2119, 0.8341], ["La", 0.6422, 0.4933, 0.5395], ["La", 0.1321, 0.4906, 0.8241], ["La", 0.4557, 0.9653, 0.6776], ["La", 0.935, 0.6754, 0.0947], ["O", 0.3517, 0.0372, 0.3178], ["Be", 0.1003, 0.8783, 0.038], ["La", 0.6984, 0.1667, 0.7444], ["La", 0.9157, 0.0508, 0.4525], ["O", 0.5063, 0.6069, 0.027], ["O", 0.2068, 0.4949, 0.0222], ["La", 0.0778, 0.4205, 0.1806], ["O", 0.713, 0.1499, 0.4273], ["O", 0.5898, 0.9293, 0.0147], ["La", 0.3498, 0.6508, 0.6596], ["Be", 0.1236, 0.7772, 0.829], ["O", 0.109, 0.2446, 0.0621], ["Be", 0.6405, 0.0099, 0.918], ["La", 0.7764, 0.514, 0.8477], ["La", 0.5062, 0.1544, 0.393], ["La", 0.7314, 0.9466, 0.1673], ["O", 0.01, 0.2898, 0.3232], ["La", 0.8051, 0.3198, 0.3288], ["O", 0.8778, 0.0437, 0.2543], ["O", 0.7468, 0.6134, 0.6608], ["La", 0.395, 0.4543, 0.322], ["La", 0.2972, 0.6584, 0.0885], ["Be", 0.0238, 0.8612, 0.6664], ["La", 0.7256, 0.8167, 0.6193], ["O", 0.5927, 0.939, 0.4981], ["O", 0.8643, 0.829, 0.4401], ["O", 0.1684, 0.6795, 0.7528], ["O", 0.3766, 0.8107, 0.9844], ["O", 0.6807, 0.4637, 0.0355], ["O", 0.8013, 0.7535, 0.229], ["O", 0.9487, 0.0945, 0.8133], ["O", 0.4541, 0.5774, 0.5011], ["O", 0.4109, 0.6439, 0.2569], ["O", 0.1802, 0.5007, 0.3552], ["O", 0.7863, 0.7209, 0.9548], ["O", 0.049, 0.8947, 0.54], ["La", 0.3027, 0.3189, 0.9987], ["Be", 0.81, 0.4308, 0.0946], ["O", 0.0945, 0.7664, 0.9615], ["O", 0.3028, 0.0838, 0.6095], ["La", 0.4929, 0.769, 0.4084], ["O", 0.548, 0.1129, 0.8747], ["La", 0.1637, 0.1007, 0.7652], ["La", 0.9282, 0.2263, 0.9711], ["La", 0.9504, 0.2986, 0.6705], ["O", 0.263, 0.3085, 0.2319], ["O", 0.5573, 0.1329, 0.6001], ["La", 0.9477, 0.5805, 0.5734], ["O", 0.0873, 0.9914, 0.3021], ["O", 0.7987, 0.2921, 0.1234], ["O", 0.3485, 0.8348, 0.5418], ["O", 0.9448, 0.5034, 0.7538], ["O", 0.8347, 0.5047, 0.2129], ["O", 0.6873, 0.6826, 0.4174], ["O", 0.0965, 0.8983, 0.7735], ["Be", 0.1216, 0.6207, 0.3335], ["La", 0.6524, 0.6052, 0.2146], ["O", 0.78, 0.0315, 0.6051], ["O", 0.8111, 0.3107, 0.8288], ["La", 0.2234, 0.9694, 0.4673], ["O", 0.6037, 0.3671, 0.6979], ["La", 0.1638, 0.3147, 0.4534], ["O", 0.3833, 0.3081, 0.4683], ["La", 0.6109, 0.2281, 0.0584], ["Be", 0.7877, 0.7544, 0.3618], ["La", 0.4372, 0.9544, 0.1439], ["Be", 0.547, 0.4829, 0.0358], ["O", 0.0567, 0.6924, 0.4257], ["O", 0.8391, 0.416, 0.5148], ["O", 0.3383, 0.9922, 0.8512], ["O", 0.5844, 0.1002, 0.206], ["Be", 0.9849, 0.976, 0.2159], ["O", 0.2117, 0.9498, 0.0468], ["O", 0.0604, 0.1614, 0.5594], ["La", 0.8843, 0.9158, 0.871], ["La", 0.4168, 0.3059, 0.6734], ["O", 0.9211, 0.4663, 0.0109]]}, "structure_after_r2scan": {"lattice_angstrom": [[11.397, -0.042, -0.025], [-0.042, 11.488, -0.318], [-0.025, -0.318, 11.771]], "sites_fractional": [["O", 0.4019, 0.1351, 0.0364], ["O", 0.554, 0.839, 0.2253], ["O", 0.9837, 0.9018, 0.1001], ["O", 0.1113, 0.6437, 0.2097], ["La", 0.5626, 0.7581, 0.8992], ["O", 0.3226, 0.4792, 0.7369], ["O", 0.6187, 0.422, 0.3323], ["O", 0.0847, 0.2918, 0.8123], ["O", 0.9126, 0.8034, 0.6989], ["Be", 0.4094, 0.1085, 0.8982], ["Be", 0.6686, 0.0659, 0.5313], ["O", 0.5002, 0.7662, 0.7085], ["O", 0.7551, 0.0699, 0.974], ["Be", 0.2925, 0.91, 0.9401], ["O", 0.4789, 0.3866, 0.0861], ["O", 0.6841, 0.925, 0.8018], ["Be", 0.0032, 0.809, 0.466], ["O", 0.0906, 0.4353, 0.602], ["La", 0.1709, 0.1255, 0.2011], ["O", 0.3449, 0.2151, 0.8339], ["La", 0.6457, 0.5033, 0.5374], ["La", 0.1364, 0.4908, 0.8254], ["La", 0.4544, 0.9701, 0.6755], ["La", 0.9367, 0.6704, 0.0935], ["O", 0.34, 0.0414, 0.3139], ["Be", 0.1004, 0.8722, 0.037], ["La", 0.7194, 0.1399, 0.7573], ["La", 0.913, 0.0497, 0.4507], ["O", 0.5053, 0.5985, 0.0039], ["O", 0.2099, 0.493, 0.024], ["La", 0.0786, 0.4239, 0.1865], ["O", 0.7183, 0.1565, 0.4363], ["O", 0.5792, 0.9295, 0.0064], ["La", 0.3359, 0.6525, 0.6394], ["Be", 0.1154, 0.773, 0.8234], ["O", 0.1086, 0.2387, 0.0611], ["Be", 0.6381, 0.0043, 0.9165], ["La", 0.7569, 0.5065, 0.839], ["La", 0.5074, 0.1473, 0.3975], ["La", 0.7249, 0.9274, 0.1557], ["O", 0.0248, 0.274, 0.3158], ["La", 0.8083, 0.3164, 0.3278], ["O", 0.8663, 0.0278, 0.2574], ["O", 0.7489, 0.6251, 0.664], ["La", 0.4006, 0.4461, 0.3239], ["La", 0.3125, 0.6526, 0.0894], ["Be", 0.0244, 0.8717, 0.6745], ["La", 0.7254, 0.8203, 0.6153], ["O", 0.5844, 0.9516, 0.491], ["O", 0.8714, 0.8243, 0.4461], ["O", 0.1435, 0.6744, 0.7347], ["O", 0.3656, 0.8029, 0.9721], ["O", 0.6877, 0.4674, 0.0384], ["O", 0.8014, 0.7485, 0.2339], ["O", 0.9383, 0.0888, 0.8093], ["O", 0.4535, 0.5831, 0.49], ["O", 0.429, 0.6258, 0.2489], ["O", 0.1814, 0.5024, 0.3604], ["O", 0.7809, 0.7438, 0.9731], ["O", 0.0499, 0.9079, 0.5538], ["La", 0.3023, 0.3102, 0.0098], ["Be", 0.817, 0.428, 0.0965], ["O", 0.0859, 0.7611, 0.953], ["O", 0.3018, 0.0832, 0.6075], ["La", 0.4928, 0.7733, 0.3993], ["O", 0.5512, 0.1065, 0.8685], ["La", 0.1605, 0.1043, 0.758], ["La", 0.9314, 0.2345, 0.9625], ["La", 0.9417, 0.3103, 0.6621], ["O", 0.2668, 0.3054, 0.2308], ["O", 0.5697, 0.1422, 0.6118], ["La", 0.9608, 0.5994, 0.5976], ["O", 0.0765, 0.9787, 0.3105], ["O", 0.8042, 0.2907, 0.1218], ["O", 0.3468, 0.8341, 0.5315], ["O", 0.9382, 0.5043, 0.7623], ["O", 0.844, 0.5, 0.2177], ["O", 0.6861, 0.6881, 0.4178], ["O", 0.0998, 0.8997, 0.7829], ["Be", 0.1266, 0.6252, 0.3411], ["La", 0.6557, 0.5931, 0.2168], ["O", 0.7801, 0.0257, 0.5997], ["O", 0.8053, 0.3111, 0.8262], ["La", 0.2223, 0.9652, 0.4621], ["O", 0.6058, 0.4144, 0.7105], ["La", 0.1681, 0.3212, 0.461], ["O", 0.3911, 0.3079, 0.477], ["La", 0.612, 0.2208, 0.0635], ["Be", 0.7923, 0.7528, 0.3642], ["La", 0.4262, 0.9657, 0.1357], ["Be", 0.5507, 0.4796, 0.0295], ["O", 0.0753, 0.7016, 0.4401], ["O", 0.8432, 0.4228, 0.5118], ["O", 0.3358, 0.9916, 0.8498], ["O", 0.5828, 0.1038, 0.2098], ["Be", 0.9758, 0.9593, 0.2224], ["O", 0.2097, 0.9504, 0.0451], ["O", 0.0581, 0.1723, 0.5561], ["La", 0.8862, 0.9056, 0.8825], ["La", 0.4318, 0.3127, 0.6829], ["O", 0.929, 0.462, 0.0175]]}, "run_times": ["r²SCAN and HSE06 on the channel's crystal in our DFT code (8 atoms): 8 s on 16 vCPUs (Intel Xeon).", "melt, quench and vibrations of the glass with PET-MAD, 6 runs (101 atoms): 2,463 to 2,629 s each on 4 vCPUs (AMD EPYC).", "r²SCAN relaxation of the glass in our DFT code, 6 runs (101 atoms): 337 to 591 s each on 16 vCPUs (AMD EPYC, Intel Xeon).", "levels of the glass in our DFT code, once with HSE06 and twice with dielectric-dependent PBE0, 6 runs (101 atoms): 236 to 787 s each on 16 vCPUs (AMD EPYC, Intel Xeon).", "melt and quench of the insulator on the channel with PET-MAD, 10 runs (274 atoms): 826 to 1,946 s each on 16 vCPUs (AMD EPYC, Intel Xeon).", "r²SCAN relaxation of the stack in our DFT code, 10 runs (370 atoms): 207 to 620 s each on 16 vCPUs (AMD EPYC, Intel Xeon)."]}